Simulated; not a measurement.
{"formula": "Au2GaAlSe4", "space_group": "I-4", "property": "refractive index and optical absorption", "method": {"name": "r²SCAN+rVV10 by independent particles, moved to HSE06's gap, without excitons, local fields, phonons or spin–orbit coupling", "program": "dft", "known_error": "In our tests on 54 crystals with direct gaps over 1.2 eV, it missed the refractive index measured below the gap by 3% on average, while Abbe numbers were about a quarter too high, and absorption near the edge was often only half the measured."}, "notes": ["The remaining notes are on the crystal's structure and ground state.", "The ground state's two gaps alone don't show whether spin–orbit coupling has inverted the bands."], "caution": "Some of these results are doubtful; see the notes after them.", "structure": {"cell": {"a": 5.882, "c": 11.111}, "sites": [["Au", "2a", 0, 0, 0], ["Au", "2c", 0, 0.5, 0.25], ["Ga", "2b", 0, 0, 0.5], ["Al", "2d", 0, 0.5, 0.75], ["Se", "8g", 0.223, 0.2511, 0.6258]], "relaxed_in": "r²SCAN+rVV10", "starting_structure": "a calculated one from the Open Quantum Materials Database"}, "values": {"refractive_index_at_long_wavelengths": 3.03, "electronic_permittivity": 9.18, "refractive_index_at_589_nm": 3.21, "refractive_index_at_589_nm_by_polarisation": {"across c": 3.26, "along c": 3.09}, "birefringence_at_long_wavelengths": 0.005, "birefringence_at_589_nm": 0.172, "abbe_number": null, "onset_of_direct_absorption_at_1_per_μm_eV": 0.77, "onset_above_band_gap_eV": 0.04, "onset_of_direct_absorption_at_10_per_μm_eV": 2.34, "direct_absorption_at_589_nm_per_μm": 8.0, "efficiency_of_an_ideal_solar_cell_0.5_μm_thick_by_direct_absorption_percent": 22.7}, "ground_state": {"method": "r²SCAN+rVV10", "program": "dft", "energy_above_hull_meV_per_atom": 112, "magnetic_order": "none"}, "notes_on_the_results": {"notes": ["Every transition is moved up by 0.57 eV, which makes the least direct gap 0.73 eV, as in HSE06. That is also its band gap.", "The transition across r²SCAN+rVV10's least direct gap, at Γ, is allowed: its Kane energy 2|p|²/m is 2.16 eV, as a mean over polarisations (0.00 across c and 6.5 along c).", "Some polarisation reaches 1 per μm at 0.73 eV, and at 1.03 eV all of them do, a spread of 0.30 eV. By axis, it is first reached at 1.03 eV across c and 0.73 eV along c.", "Up to 8 eV, the mean ε₂, smoothed by 0.1 eV, has peaks of 7.8 at 2.9 eV, 8.9 at 3.9 eV, 8.7 at 5.1 eV and 8.4 at 6.6 eV.", "Light of 589 nm lies above the direct gap, so the index there is the real part of a complex one, which we haven't tested and which can change fast with the wavelength. The mean index rises by 0.3333 from 656 to 486 nm, for an Abbe number of 6.6, which doesn't count, since the crystal absorbs at or near those wavelengths.", "Sunlight (AM1.5G) offers 59.0 mA/cm² above the band gap of 0.73 eV, of which a film 500 nm thick on a mirror, with no reflection at its front, absorbs 54.8. With only the radiative loss of a perfect absorber with that gap, a film's efficiency would be 22.7%. That is as uncertain as the absorption near the edge.", "The shift exceeds the gap that it corrects, so the strength of the absorption near the edge is uncertain. If p, d or f levels of Au form a band edge, spin–orbit coupling mixes them, which can shrink the spread between polarisations.", "Spin–orbit coupling, which is left out, narrows the least direct gap by 0.06 eV, and may move the onsets by as much.", "The onsets share the error of HSE06's gap. In our tests on 27 semiconductors to which it gave under 1 eV, HSE06 missed the measured gap by 0.2 eV on average.", "The remaining notes are on the crystal's structure and ground state.", "In r²SCAN+rVV10, a gap as narrow as this crystal's is often half the real one, or less."]}, "run_times": {"this_property": ["HSE06 single point with band energies, 2 runs (8 atoms, 75 k-points): 22 s (bands at 2 k-points) and 29 s (bands at 3 k-points) on 16 vCPUs (AMD EPYC).", "r²SCAN+rVV10 single point with independent-particle optics (8 atoms, 200 k-points, 100-point k-mesh for the optics, 95 bands, k·p interpolation between the k-points): 30 s on 4 vCPUs (AMD EPYC).", "r²SCAN+rVV10 single point with independent-particle optics (8 atoms, 200 k-points, 1 k-point for the optics, 11 empty bands): 28 s on 4 vCPUs (AMD EPYC).", "Together these used 17 vCPU-minutes."]}}